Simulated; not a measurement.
{"formula": "PaNbVO6", "space_group": "P-31c", "property": "magnetic ground state among collinear orders", "method": {"name": "r²SCAN+U (U = 1 eV on V)", "program": "dft", "known_error": "On oxides and halides with a U in our tests, it told rightly whether a magnet has a net moment or is an antiferromagnet in 158 of 184, missed measured ordered moments by 0.3 μB on average, and gave an order to 10 of 11 that really have none."}, "notes": ["The moments are spins alone, and a site's is that within a sphere whose radius is about 0.4 of its atom's shortest bond.", "The values with spin–orbit coupling rest on a further run, with no atom moved and the spins started along c. All the others leave it out.", "Few compounds of Pa have been made, so a missing competing phase is likelier than usual.", "In our tests on oxides, the gap in r²SCAN with a U missed measured ones by 0.5 eV on average, and was about as often too wide as too narrow."], "caution": "Some of these results are doubtful; see the notes after them.", "values": {"magnetic_order": "antiferromagnetic", "kind_of_order_is_decided_in_this_method": false, "net_moment_μB_per_formula_unit": 0.0, "site_moments_μB": {"Pa": [0.14, -0.14], "V": [2.02, -2.02]}, "with_spin_orbit": {"sizes_of_spin_moments_μB": {"V": 2.02}}, "without_it_on_the_same_k_points": {"sizes_of_spin_moments_μB": {"V": 2.02}}, "list_of_orders": [{"order": "the ground state's order (spins opposed in none of the V–V pairs at 5.28 Å and all at 5.49 Å)", "energy_meV_per_magnetic_atom": -0.5}, {"order": "spins opposed in none of the V–V pairs at 5.28 Å and half at 5.49 Å", "energy_meV_per_magnetic_atom": -0.2}, {"order": "parallel spins", "energy_meV_per_magnetic_atom": 0}, {"order": "spins opposed in 2/3 of the V–V pairs at 5.28 Å and 1/3 at 5.49 Å", "energy_meV_per_magnetic_atom": 1.7}]}, "structure": {"cell": {"a": 5.281, "c": 9.136}, "sites": [["Pa", "2c", "1/3", "2/3", 0.25], ["Nb", "2b", 0, 0, 0], ["V", "2d", "2/3", "1/3", 0.25], ["O", "12i", 0.0146, 0.3209, 0.6237]], "relaxed_in": "r²SCAN+U (U = 1 eV on V)", "starting_structure": "a calculated one from the Alexandria database"}, "ground_state": {"method": "r²SCAN+U", "program": "dft", "energy_above_hull_meV_per_atom": 94}, "notes_on_the_results": {"notes": ["By their coarse meshes of k-points, the list's energies can be several meV off.", "The magnetic order is undecided, since the lowest states are too close to rank with confidence. One of them has a net moment of 3.0 μB per formula unit, and the values are for another. Spins are parallel out to 5.28 Å, and opposed in all of the V–V pairs at 5.49 Å and in all at 7.62 Å. The spins form alternating (001) layers, 4.6 Å apart.", "This is the lowest state found from seven collinear starts. The list's distances and energies, per V, are from rougher runs with fewer k-points, on the structure relaxed from parallel spins. With the full k-points, and relaxed only where that promised a gain, this state lies 0.4 meV per V below parallel spins. Relaxing this order promised next to no gain, so its structure is the one to which the parallel start relaxed. The gap depends on the order: in r²SCAN+U and on the same k-points, another state, with a net moment of 3.0 μB per formula unit, has a gap that is 0.10 eV narrower. The list leaves out further states, from +3.5 up."]}}